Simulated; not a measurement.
{"formula": "Ba2Sr2As2O", "space_group": "I4/mmm", "property": "dielectric response", "method": {"name": "r²SCAN perturbation theory for the field, and r²SCAN+rVV10 finite displacements for the vibrations, at 0 K", "program": "dft", "known_error": "In our tests against measurements, in r²SCAN, electronic permittivities of main-group and closed-shell compounds were typically 4% too high (65 crystals), and static ones from 20 to 40 were 16% off (20, mostly measured at room temperature)."}, "notes": ["In our tests on crystals that have gaps under 1.5 eV and no Pb or Bi, the electronic permittivity was up to 40% off.", "The indices and the reflectance, at normal incidence, hold well below the gap and above the vibrations, and the polarisability is by Clausius and Mossotti's relation. A single permittivity is a mean over directions, and the single index and the reflectance follow from the mean electronic permittivity. The principal indices are listed lowest first, and the birefringence is their spread.", "Tensors have x along a and y in the plane of a and b, and a Born tensor is that of the atom at its site's listed position, with a row for each direction of the field.", "The listed frequencies are harmonic, at Γ and transverse, with each degenerate set given once. Stability away from Γ wasn't calculated."], "caution": "Some of these results are doubtful; see the notes after them.", "values": {"static_permittivity": 26.2, "electronic_permittivity": 7.21, "ionic_permittivity": 19.0, "refractive_index": 2.69, "principal_refractive_indices": [2.562, 2.745, 2.745], "birefringence": 0.184, "reflectance_below_the_gap": 0.209, "electronic_polarisability_Å3_per_formula_unit": 33.0, "static_permittivity_tensor": [[25.0, 0, 0], [0, 25.0, 0], [0, 0, 28.5]], "electronic_permittivity_tensor": [[7.54, 0, 0], [0, 7.54, 0], [0, 0, 6.56]], "born_charges_e": [{"site": "Ba", "mean": 2.58, "tensor": [[2.64, 0, 0], [0, 2.64, 0], [0, 0, 2.47]]}, {"site": "Sr", "mean": 2.37, "tensor": [[2.69, 0, 0], [0, 2.2, 0], [0, 0, 2.2]]}, {"site": "As", "mean": -3.41, "tensor": [[-3.51, 0, 0], [0, -3.51, 0], [0, 0, -3.21]]}, {"site": "O", "mean": -3.09, "tensor": [[-3.16, 0, 0], [0, -3.16, 0], [0, 0, -2.93]]}], "infrared_active_frequencies_cm-1": [62, 82, 103, 132, 161, 212, 328], "permittivity_that_each_adds": [3.98, 5.81, 6.54, 0.92, 0.2, 0.58, 0.94], "other_optical_frequencies_cm-1": [67, 80, 98, 100, 147], "highest_polar_longitudinal_frequency_cm-1": 362}, "structure": {"cell": {"a": 4.904, "c": 17.041}, "sites": [["Ba", "4e", 0, 0, 0.1717], ["Sr", "4c", 0, 0.5, 0], ["As", "4e", 0, 0, 0.3691], ["O", "2a", 0, 0, 0]], "relaxed_in": "r²SCAN+rVV10", "starting_structure": "a calculated one, made by putting other elements into a structure from the Materials Project or the Crystallography Open Database and relaxing it with the learned potential PET-OMat"}, "ground_state": {"method": "r²SCAN+rVV10", "program": "dft", "energy_above_hull_meV_per_atom": 0, "magnetic_order": "none"}, "notes_on_the_results": {"notes": ["The least direct gap is only 0.88 eV in r²SCAN+rVV10, whose gaps are usually too narrow, so the electronic permittivity and the figures that grow with it may be too large. In our tests r²SCAN's ε∞ was 7% above measurement in GaAs, but 29% in Cu₂O, whose band edge has d states.", "Of the 19.0 that the ions add to the mean permittivity, 6.54 comes from the vibration at 103 cm⁻¹ (kinetic energy 61% As and 38% Sr), 5.81 from that at 82 cm⁻¹ (46% Ba, 28% O and 16% As) and 3.98 from that at 62 cm⁻¹ (53% Ba, 33% Sr and 14% As). The polar vibrations' mean frequency, weighted by what each adds and taken over inverse squares, is 85 cm⁻¹.", "The lowest optical vibration's kinetic energy is 53% Ba, 33% Sr and 14% As, and the highest one's 90% O and 10% Sr.", "The structure's symmetry forbids piezoelectricity.", "The remaining notes are on the crystal's structure and ground state.", "At its size, the gap in r²SCAN+rVV10 is typically 20 to 40% too narrow, by our tests, and can be under half the real one."]}, "run_times": {"this_property": ["r²SCAN+rVV10 finite-difference Γ-point phonons with their ground state (7 atoms, 147 k-points): 47 s on 16 vCPUs (AMD EPYC).", "r²SCAN DFPT permittivity and Born charges with their ground state (7 atoms, 147 k-points, 588-point k-mesh for the density and further k-points of its own for the field's response): 43 s on 16 vCPUs (AMD EPYC).", "Together these used 24 vCPU-minutes."]}}